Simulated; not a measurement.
{"formula": "Li6MgPb2", "space_group": "P-3m1", "property": "optical response and colour of a metal", "method": {"name": "r²SCAN", "program": "dft", "known_error": "In our tests on 21 metals, its reflectance near 633 nm missed the measured one by 4 percentage points in the median, but by 19 to 28 in copper, TiN and AuAl₂, and in an earlier test by 38 in VN."}, "notes": ["The spectrum is that of independent particles, without local fields or spin–orbit coupling. The free electrons' damping isn't calculated, but taken as 0.1 eV. The transitions between bands are smeared by 0.1 eV, and their lifetimes, which would smooth peaks and dips, are left out.", "A reflectance is a flat surface's at normal incidence, and the colour is that of its mirror reflection in daylight. They and ε are means over polarisations. The film is free-standing and has that mean ε, and the sunlight is AM1.5G. The sphere is far smaller than the wavelength, and a value for a range is a mean over photon energy.", "The lowest plasmon is taken as the first energy at which ε₁ rises through zero with an ε₂ under 2, or under 5 if that zero is sharp. The strongest peak of energy loss can lie far higher. Over 8 eV ε₁ often grazes zero, so the plasmon can be many eV wide, and another zero could have counted. Its energy hasn't been tested against measurement."], "structure": {"cell": {"a": 4.766, "c": 8.576}, "sites": [["Li", "2c", 0, 0, 0.3258], ["Li", "2d", "1/3", "2/3", 0.1096], ["Li", "2d", "1/3", "2/3", 0.4295], ["Mg", "1a", 0, 0, 0], ["Pb", "2d", "1/3", "2/3", 0.7665]], "relaxed_in": "r²SCAN", "starting_structure": "a calculated one from the Alexandria database"}, "values": {"unscreened_plasma_energy_of_free_electrons_eV": 3.15, "least_unscreened_plasma_energy_over_polarisations_eV": 2.66, "polarisation_of_plasmon_and_onset": "across c", "lowest_plasmon_eV": 11.45, "interband_onset_eV": null, "reflectance_percent": {"450 nm": 60, "550 nm": 56, "633 nm": 51, "650 nm": 50}, "permittivity_at_633_nm": {"ε1": 9.5, "ε2": 19}, "interband_ε2": {"0.5 eV": 21, "0.75 eV": 6.2, "1 eV": 11, "1.25 eV": 40, "1.5 eV": 21, "2 eV": 20, "3 eV": 16, "5 eV": 4.0}, "colour_CIELAB": {"L*": 79, "a*": -2, "b*": -4, "C*": 4}, "sunlight_absorbed_by_an_opaque_piece_percent": 46, "daylight_through_a_10_nm_film_percent": 18, "width_of_hyperbolic_range_eV": 0.14, "absorption_of_a_small_sphere_in_water_um2_per_um3": {"400 to 700 nm": 12, "700 to 1350 nm": 4.6}, "mean_interband_ε2_from_800_to_2500_nm": 19}, "ground_state": {"method": "r²SCAN", "program": "dft", "energy_above_hull_meV_per_atom": 24, "magnetic_order": "none"}, "notes_on_the_results": {"notes": ["The free electrons' plasma energy is 3.15 eV (3.4 across c and 2.7 along c). The plasmon is given for light polarised across c, where the crystal conducts best. That polarisation's ε₁ first rises through zero at 0.82 eV, but with an ε₂ of 9.7 that is too damped to count as a plasmon. The lowest zero that is sharp, or has little loss, is the plasmon at 11.45 eV.", "Up to 8 eV, the mean ε₂ of the transitions between bands has local peaks of 40 at 1.3 eV and 27 at 2.3 eV. For light polarised across c, the ε₂ of the transitions between bands is already over 1 at 0.3 eV, the lowest energy that is looked at, so no onset is given. A clear window, in which it stays under 1 just above the plasmon, is looked for only where the plasmon lies under 5 eV.", "At 633 nm, by axis, ε is 16 + 18i across c and −3.5 + 21i along c. Depending on the polarisation, it reflects 47% across c and 58% along c, a contrast of 11 points.", "Between 0.5 and 5 eV, a small sphere of it in water absorbs with its most prominent peak at 0.79 eV, where its cross-section for each volume is 5.9 μm² per μm³ and ε is −2.7 + 9.7i for the polarisation that absorbs most. By 5 eV that cross-section has risen further, to 121. The sphere's plasmon needs ε₁ near −3.5 and a small ε₂.", "From 0.56 eV to 0.70 eV the crystal is hyperbolic: ε₁ is negative for one polarisation and positive for another, and in both larger in size than ε₂. The loss matters least at 0.64 eV, where ε is −20 + 17i across c and 16 + 5.6i along c. Its lower end is set by the positive ε₁, and just beyond it ε is 6.8 + 8.2i along c. Its upper end is set by the negative ε₁, and just beyond it ε is −11 + 12i across c.", "The remaining notes are on the crystal's structure and ground state.", "The crystal lies 24 meV per atom above another structure of this formula, one from our own calculations in space group P3m1."]}, "run_times": {"this_property": ["r²SCAN single point with independent-particle optics (9 atoms, 405 k-points, 79 bands, k·p interpolation between the k-points): 27 s on 4 vCPUs (AMD EPYC)."]}}